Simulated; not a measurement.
{"series": "Wet etching of WO₂(OH)–OWO₂OH, with 2 further water molecules", "what_changes": "the etchant", "about": "These values are gathered from the members' own records, and the series may have further members that aren't given here. A pair of members is compared in the methods that have both. The methods disagree on it if two put it in opposite orders, each by more than any stated margin, and it's otherwise too close to tell if one is within that margin. Signs are counted likewise. A percentage is null where the mean size is within the margin. Agreement between methods doesn't show that they're right.", "quantities": [{"quantity": "the free-energy barrier at 25 °C, in kJ/mol, as the largest rise from the separate reactants, their complex or an intermediate", "methods_and_checks": ["Each cluster is a free molecule, whose name gives the bond that breaks after a dash, or as atoms 1 and 2 of its SMILES, and one step's rate isn't a film's etch rate. The functionals' values are def2-TZVPD single points by PySCF 2.15.1, in SMD water unless another continuum is named, on B3LYP-D4's structures, which a learned potential proposed, and with B3LYP-D4's vibrations. Any CCSD(T) is Psi4 1.11's DLPNO, with MP2's correction to the basis limit and ωB97M-V's solvation. The separate reactants are the cluster alone, and the etchant with its waters, each at 1 mol/L but for water, which is pure. Every method's barrier is along the path whose top is the lowest found by ωB97M-V, though it may start from a minimum beside that path, and every method's highest free energy is on that same path, which needn't be the lowest by the other methods. These calculations missed their check against measurements. ωB97M-V's barriers are 13 kJ/mol (17%) off on average for molecules in water, and order 49 of 53 clearly different pairs rightly, but its differences are about as far off as the measured ones are large. Against films' etch rates it's 27 kJ/mol (30%) off for Si, Ge and their compounds, and 44 (54%) too low for metals' oxides. It orders only 24 of 35 clear pairs of films rightly, and wrongly makes nitride faster than silica in dilute HF, and Ge slower than Si in H₂O₂.", "A metal starts with at most four neighbours here, fewer than it has in many solids, and so may react far more easily than its film. Its levels include its uptake of water, which is taken to be fast, so they aren't like for like with a nonmetal's. It can take up only the case's own few waters, which it shares with any second metal, so it may still have too few.", {"for": ["OH⁻", "H₃O⁺ (hydrolysis)"], "about": "Water's own path also runs in such a bath, so a barrier above water's doesn't mean that this etchant slows the step."}], "members": [{"member": "water", "note": "Hydrolysis. Its record lists a doubt.", "ωB97M-V": 24.0, "PBE0-D3(BJ)": 23.6, "r²SCAN-D4": 21.0, "LC-ωPBE-D3(BJ)": 23.9, "ωB97M-V in C-PCM": 23.0}, {"member": "OH⁻", "note": "Hydrolysis. Its record lists a doubt.", "ωB97M-V": 25.2, "PBE0-D3(BJ)": 28.8, "r²SCAN-D4": 26.3, "LC-ωPBE-D3(BJ)": 26.4, "ωB97M-V in C-PCM": 22.3}, {"member": "H₃O⁺ (hydrolysis)", "note": "Hydrolysis. Its record lists a doubt.", "ωB97M-V": 27.0, "PBE0-D3(BJ)": 31.6, "r²SCAN-D4": 31.3, "LC-ωPBE-D3(BJ)": 28.7, "ωB97M-V in C-PCM": 44.0}, {"member": "HF", "note": "Binding first. Its record lists a doubt.", "ωB97M-V": 46.0, "PBE0-D3(BJ)": 48.5, "r²SCAN-D4": 47.1, "LC-ωPBE-D3(BJ)": 45.7, "ωB97M-V in C-PCM": 50.1}, {"member": "F⁻", "note": "Binding first.", "ωB97M-V": 37.4, "PBE0-D3(BJ)": 33.3, "r²SCAN-D4": 29.0, "LC-ωPBE-D3(BJ)": 35.4, "ωB97M-V in C-PCM": 33.8}, {"member": "HF₂⁻", "note": "Binding first. Its record lists a doubt.", "ωB97M-V": 38.2, "PBE0-D3(BJ)": 34.4, "r²SCAN-D4": 39.2, "LC-ωPBE-D3(BJ)": 36.9, "ωB97M-V in C-PCM": 39.7}, {"member": "H₃PO₄", "note": "Binding first.", "ωB97M-V": 36.5, "PBE0-D3(BJ)": 25.0, "r²SCAN-D4": 32.5, "LC-ωPBE-D3(BJ)": 36.4, "ωB97M-V in C-PCM": 64.3}], "agreement": {"margin": 4.0, "all methods": {"on_each_member's_sign": {"agree": 7, "disagree": 0}, "on_each_pair's_order": {"agree": 8, "disagree": 6, "too_close_to_tell": 7}}, "PBE0-D3(BJ) against ωB97M-V": {"on_each_member's_sign": {"agree": 7, "disagree": 0}, "on_each_pair's_order": {"agree": 10, "disagree": 1, "too_close_to_tell": 10}, "mean_difference": -1.3, "mean_absolute_difference_as_percent_of_the_mean_size": 13.0, "mean_absolute_difference_in_changes_between_members_as_percent_of_their_mean_size": 68.4}, "r²SCAN-D4 against ωB97M-V": {"on_each_member's_sign": {"agree": 7, "disagree": 0}, "on_each_pair's_order": {"agree": 12, "disagree": 0, "too_close_to_tell": 9}, "mean_difference": -1.13, "mean_absolute_difference_as_percent_of_the_mean_size": 9.8, "mean_absolute_difference_in_changes_between_members_as_percent_of_their_mean_size": 51.2}, "LC-ωPBE-D3(BJ) against ωB97M-V": {"on_each_member's_sign": {"agree": 7, "disagree": 0}, "on_each_pair's_order": {"agree": 15, "disagree": 0, "too_close_to_tell": 6}, "mean_difference": -0.129, "mean_absolute_difference_as_percent_of_the_mean_size": 2.9, "mean_absolute_difference_in_changes_between_members_as_percent_of_their_mean_size": 15.9}, "ωB97M-V in C-PCM against ωB97M-V": {"on_each_member's_sign": {"agree": 7, "disagree": 0}, "on_each_pair's_order": {"agree": 12, "disagree": 3, "too_close_to_tell": 6}, "mean_difference": 6.13, "mean_absolute_difference_as_percent_of_the_mean_size": 24.7, "mean_absolute_difference_in_changes_between_members_as_percent_of_their_mean_size": 135.8}}}, {"quantity": "the path's highest free energy above the separate reactants at 25 °C, in kJ/mol", "methods_and_checks": ["Each cluster is a free molecule, whose name gives the bond that breaks after a dash, or as atoms 1 and 2 of its SMILES, and one step's rate isn't a film's etch rate. The functionals' values are def2-TZVPD single points by PySCF 2.15.1, in SMD water unless another continuum is named, on B3LYP-D4's structures, which a learned potential proposed, and with B3LYP-D4's vibrations. Any CCSD(T) is Psi4 1.11's DLPNO, with MP2's correction to the basis limit and ωB97M-V's solvation. The separate reactants are the cluster alone, and the etchant with its waters, each at 1 mol/L but for water, which is pure. Every method's barrier is along the path whose top is the lowest found by ωB97M-V, though it may start from a minimum beside that path, and every method's highest free energy is on that same path, which needn't be the lowest by the other methods. These calculations missed their check against measurements. ωB97M-V's barriers are 13 kJ/mol (17%) off on average for molecules in water, and order 49 of 53 clearly different pairs rightly, but its differences are about as far off as the measured ones are large. Against films' etch rates it's 27 kJ/mol (30%) off for Si, Ge and their compounds, and 44 (54%) too low for metals' oxides. It orders only 24 of 35 clear pairs of films rightly, and wrongly makes nitride faster than silica in dilute HF, and Ge slower than Si in H₂O₂.", "A metal starts with at most four neighbours here, fewer than it has in many solids, and so may react far more easily than its film. Its levels include its uptake of water, which is taken to be fast, so they aren't like for like with a nonmetal's. It can take up only the case's own few waters, which it shares with any second metal, so it may still have too few.", {"for": ["OH⁻", "H₃O⁺ (hydrolysis)"], "about": "Water's own path also runs in such a bath, so a barrier above water's doesn't mean that this etchant slows the step."}], "members": [{"member": "water", "ωB97M-V": -3.6, "PBE0-D3(BJ)": 1.0, "r²SCAN-D4": -13.7, "LC-ωPBE-D3(BJ)": -3.0, "ωB97M-V in C-PCM": -24.3}, {"member": "OH⁻", "ωB97M-V": -101.0, "PBE0-D3(BJ)": -89.8, "r²SCAN-D4": -104.2, "LC-ωPBE-D3(BJ)": -96.8, "ωB97M-V in C-PCM": -148.0}, {"member": "H₃O⁺ (hydrolysis)", "ωB97M-V": 15.9, "PBE0-D3(BJ)": 31.6, "r²SCAN-D4": 21.3, "LC-ωPBE-D3(BJ)": 19.6, "ωB97M-V in C-PCM": 10.1}, {"member": "HF", "ωB97M-V": 2.4, "PBE0-D3(BJ)": 15.1, "r²SCAN-D4": -1.1, "LC-ωPBE-D3(BJ)": 4.4, "ωB97M-V in C-PCM": -12.3}, {"member": "F⁻", "ωB97M-V": -47.8, "PBE0-D3(BJ)": -38.1, "r²SCAN-D4": -58.2, "LC-ωPBE-D3(BJ)": -43.9, "ωB97M-V in C-PCM": -90.6}, {"member": "HF₂⁻", "ωB97M-V": -25.8, "PBE0-D3(BJ)": -14.2, "r²SCAN-D4": -35.3, "LC-ωPBE-D3(BJ)": -19.2, "ωB97M-V in C-PCM": -63.9}, {"member": "H₃PO₄", "ωB97M-V": 1.6, "PBE0-D3(BJ)": 1.0, "r²SCAN-D4": -5.8, "LC-ωPBE-D3(BJ)": -1.4, "ωB97M-V in C-PCM": -11.8}], "agreement": {"margin": 4.0, "all methods": {"on_each_member's_sign": {"agree": 4, "disagree": 1, "too_close_to_tell": 2}, "on_each_pair's_order": {"agree": 19, "disagree": 0, "too_close_to_tell": 2}}, "PBE0-D3(BJ) against ωB97M-V": {"on_each_member's_sign": {"agree": 4, "disagree": 0, "too_close_to_tell": 3}, "on_each_pair's_order": {"agree": 19, "disagree": 0, "too_close_to_tell": 2}, "mean_difference": 9.27, "mean_absolute_difference_as_percent_of_the_mean_size": 33.4, "mean_absolute_difference_in_changes_between_members_as_percent_of_their_mean_size": 14.0}, "r²SCAN-D4 against ωB97M-V": {"on_each_member's_sign": {"agree": 4, "disagree": 0, "too_close_to_tell": 3}, "on_each_pair's_order": {"agree": 20, "disagree": 0, "too_close_to_tell": 1}, "mean_difference": -5.53, "mean_absolute_difference_as_percent_of_the_mean_size": 25.0, "mean_absolute_difference_in_changes_between_members_as_percent_of_their_mean_size": 14.0}, "LC-ωPBE-D3(BJ) against ωB97M-V": {"on_each_member's_sign": {"agree": 4, "disagree": 0, "too_close_to_tell": 3}, "on_each_pair's_order": {"agree": 19, "disagree": 0, "too_close_to_tell": 2}, "mean_difference": 2.57, "mean_absolute_difference_as_percent_of_the_mean_size": 12.1, "mean_absolute_difference_in_changes_between_members_as_percent_of_their_mean_size": 7.9}, "ωB97M-V in C-PCM against ωB97M-V": {"on_each_member's_sign": {"agree": 4, "disagree": 0, "too_close_to_tell": 3}, "on_each_pair's_order": {"agree": 20, "disagree": 0, "too_close_to_tell": 1}, "mean_difference": -26.1, "mean_absolute_difference_as_percent_of_the_mean_size": 92.1, "mean_absolute_difference_in_changes_between_members_as_percent_of_their_mean_size": 43.0}}}, {"quantity": "the free energy of the whole reaction with the neutral reagent, between separate molecules with no explicit water at 25 °C, in kJ/mol", "methods_and_checks": ["Each cluster is a free molecule, whose name gives the bond that breaks after a dash, or as atoms 1 and 2 of its SMILES, and one step's rate isn't a film's etch rate. The functionals' values are def2-TZVPD single points by PySCF 2.15.1, in SMD water unless another continuum is named, on B3LYP-D4's structures, which a learned potential proposed, and with B3LYP-D4's vibrations. Any CCSD(T) is Psi4 1.11's DLPNO, with MP2's correction to the basis limit and ωB97M-V's solvation. The separate reactants are the cluster alone, and the etchant with its waters, each at 1 mol/L but for water, which is pure.", "Against eight measured equilibria, ωB97M-V's net reactions are 28 kJ/mol (109%) too favourable for the four in which HF replaces a borate's OH, and 6 (47%) off on average for the rest.", {"for": ["HF"], "about": "Against the NBS tables (Wagman et al., J. Phys. Chem. Ref. Data 11, Suppl. 2, 1982), ωB97M-V in SMD hydrates a lone HF 14 kJ/mol (43%) too weakly, and a water 4 kJ/mol (16%) too strongly, which by itself makes the side with HF too high."}], "members": [{"member": "water", "ωB97M-V": 1.2, "PBE0-D3(BJ)": 3.6, "r²SCAN-D4": 1.2, "LC-ωPBE-D3(BJ)": 4.3, "CCSD(T)": 12.2, "ωB97M-V in C-PCM": -3.8}, {"member": "HF", "ωB97M-V": -12.1, "PBE0-D3(BJ)": -7.8, "r²SCAN-D4": -14.9, "LC-ωPBE-D3(BJ)": -10.4, "CCSD(T)": 1.3, "ωB97M-V in C-PCM": -11.5}, {"member": "H₃PO₄", "ωB97M-V": 14.0, "PBE0-D3(BJ)": 14.7, "r²SCAN-D4": 15.7, "LC-ωPBE-D3(BJ)": 13.2, "CCSD(T)": 20.1, "ωB97M-V in C-PCM": 14.7}], "agreement": {"margin": 4.0, "all methods": {"on_each_member's_sign": {"agree": 1, "disagree": 0, "too_close_to_tell": 2}, "on_each_pair's_order": {"agree": 3, "disagree": 0}}, "PBE0-D3(BJ) against ωB97M-V": {"on_each_member's_sign": {"agree": 2, "disagree": 0, "too_close_to_tell": 1}, "on_each_pair's_order": {"agree": 3, "disagree": 0}, "mean_difference": 2.47, "mean_absolute_difference_as_percent_of_the_mean_size": 27.1, "mean_absolute_difference_in_changes_between_members_as_percent_of_their_mean_size": 13.8}, "r²SCAN-D4 against ωB97M-V": {"on_each_member's_sign": {"agree": 2, "disagree": 0, "too_close_to_tell": 1}, "on_each_pair's_order": {"agree": 3, "disagree": 0}, "mean_difference": -0.367, "mean_absolute_difference_as_percent_of_the_mean_size": 16.5, "mean_absolute_difference_in_changes_between_members_as_percent_of_their_mean_size": 17.2}, "LC-ωPBE-D3(BJ) against ωB97M-V": {"on_each_member's_sign": {"agree": 2, "disagree": 0, "too_close_to_tell": 1}, "on_each_pair's_order": {"agree": 3, "disagree": 0}, "mean_difference": 1.33, "mean_absolute_difference_as_percent_of_the_mean_size": 20.5, "mean_absolute_difference_in_changes_between_members_as_percent_of_their_mean_size": 14.9}, "CCSD(T) against ωB97M-V": {"on_each_member's_sign": {"agree": 1, "disagree": 0, "too_close_to_tell": 2}, "on_each_pair's_order": {"agree": 3, "disagree": 0}, "mean_difference": 10.2, "mean_absolute_difference_as_percent_of_the_mean_size": 111.7, "mean_absolute_difference_in_changes_between_members_as_percent_of_their_mean_size": 28.0}, "ωB97M-V in C-PCM against ωB97M-V": {"on_each_member's_sign": {"agree": 2, "disagree": 0, "too_close_to_tell": 1}, "on_each_pair's_order": {"agree": 3, "disagree": 0}, "mean_difference": -1.23, "mean_absolute_difference_as_percent_of_the_mean_size": 23.1, "mean_absolute_difference_in_changes_between_members_as_percent_of_their_mean_size": 21.8}}}]}